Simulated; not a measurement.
{"formula": "La3SbO7", "space_group": "Cmcm", "property": "refractive index and optical absorption", "method": {"name": "r²SCAN by independent particles, moved to HSE06's gap, without excitons, local fields, phonons or spin–orbit coupling", "program": "dft", "known_error": "In our tests on 54 crystals with direct gaps over 1.2 eV, it missed the refractive index measured below the gap by 3% on average, while Abbe numbers were about a quarter too high, and absorption near the edge was often only half the measured."}, "notes": ["If p, d or f levels of Sb form a band edge, spin–orbit coupling mixes them, which can brighten a weak or forbidden transition, though not one that parity forbids, and can shrink the spread between polarisations. r²SCAN misplaces the f levels of La, so the transitions from or to them are unreliable.", "Coordinates of k are in the reciprocal axes of the conventional cell.", "The remaining notes are on the crystal's structure and ground state.", "The gap in r²SCAN is typically 20 to 30% too narrow, by our tests."], "caution": "The crystal's structure or ground state is in some doubt; see the notes after the results.", "values": {"refractive_index_at_long_wavelengths": 1.98, "electronic_permittivity": 3.92, "refractive_index_at_589_nm": 2.01, "refractive_index_at_589_nm_by_polarisation": {"along a": 2.02, "along b": 2.0, "along c": 2.02}, "birefringence_at_long_wavelengths": 0.023, "birefringence_at_589_nm": 0.025, "abbe_number": 41, "onset_of_direct_absorption_at_1_per_μm_eV": 5.25, "onset_above_band_gap_eV": 0.63, "onset_of_direct_absorption_at_10_per_μm_eV": 5.83, "direct_absorption_at_589_nm_per_μm": 0, "efficiency_of_an_ideal_solar_cell_0.5_μm_thick_by_direct_absorption_percent": 0.0}, "structure": {"cell": {"a": 11.181, "b": 7.618, "c": 7.765}, "sites": [["La", "4a", 0, 0, 0], ["La", "8g", 0.2275, 0.2968, 0.25], ["Sb", "4b", 0, 0.5, 0], ["O", "4c", 0, 0.4242, 0.25], ["O", "8g", 0.1305, 0.0236, 0.25], ["O", "16h", 0.1243, 0.3167, 0.5345]], "relaxed_in": "r²SCAN", "starting_structure": "a calculated one from the Materials Project"}, "ground_state": {"method": "r²SCAN", "program": "dft", "energy_above_hull_meV_per_atom": 0, "magnetic_order": "none"}, "notes_on_the_results": {"notes": ["Every transition is moved up by 0.99 eV, which makes the least direct gap 4.96 eV, as in HSE06. The band gap in HSE06 is 4.62 eV, and without phonons nothing is absorbed between the two.", "The transition across r²SCAN's least direct gap, at a point near k = (0.11, 0, 0), is weak: its Kane energy 2|p|²/m is 0.02 eV, as a mean over polarisations (0.00 along a, 0.07 along b and 0.00 along c). The first transition at that point whose mean Kane energy is 1 eV or more lies 0.51 eV higher.", "Some polarisation reaches 1 per μm at 5.20 eV, and at 5.55 eV all of them do, a spread of 0.35 eV. By axis, it is first reached at 5.36 eV along a, 5.55 eV along b and 5.20 eV along c.", "Up to 12 eV, the mean ε₂, smoothed, has peaks of 5.0 at 7.6 eV, 5.9 at 9.8 eV and 5.5 at 10.9 eV.", "The onsets share the error of HSE06's gap. In our tests on crystals other than halides to which it gave 4 to 6 eV, HSE06 missed 14 measured band gaps by 0.4 eV on average, nearly always too narrow, and 28 edges of absorption by as much, either way.", "The remaining notes are on the crystal's structure and ground state.", "Learned potentials relaxed some other structures of this formula and put them higher, and DFT didn't calculate them, so one may still be lower."]}, "run_times": {"this_property": ["HSE06 single point with band energies (22 atoms, 3×3×3 k-mesh, bands at 3 k-points): 97 s on 16 vCPUs (AMD EPYC).", "r²SCAN single point with independent-particle optics, 2 runs (22 atoms, 48 k-points): 16 s (1 k-point for the optics, 112 empty bands) and 7.4 min (142 empty bands) on 4 vCPUs (AMD EPYC).", "Together these used 57 vCPU-minutes."]}}